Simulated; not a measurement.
{"formula": "RbO2H2F", "space_group": "P-42_1m", "property": "relaxed structure and formation energy", "method": {"name": "r²SCAN", "program": "dft", "known_error": "On oxides and halides in our tests, it missed measured formation enthalpies by 0.07 eV per atom and volumes by 1% on average. Its competing phases and elements may have used any of our builds. Put on one zero, their energies agreed within 0.13 meV per atom in nine of ten, but about one magnetic run in fifty ended in another state."}, "notes": ["The hull is built from a list of measured and predicted phases of these elements, in the same method. Most of those were relaxed by a learned potential and then loosely by DFT, which in a few left the potential's cell as it was.", "The formation energy leaves out zero-point energy, which matters with so much hydrogen.", "A label such as Rb1 counts that element's sites, in the structure's order.", "The formation energy is relative to bcc Rb, O₂ molecules, H₂ molecules and F₂ molecules.", "Our list of phases has no other structure of this formula, so none was compared.", "The gap in r²SCAN is typically 20 to 30% too narrow, by our tests."], "values": {"formation_energy_eV_per_atom": -1.359, "energy_above_hull_meV_per_atom": 146, "cohesive_energy_eV_per_atom": 3.36, "band_gap_eV": 4.94, "gap_is_direct": false, "least_direct_gap_eV": 4.98, "density_g_per_cm3": 2.91, "volume_Å3_per_atom": 13.17, "magnetic_order": "none", "dimensions_of_bonding": 3, "is_polar": false, "nearest_neighbours_Å": {"O–H": 1.0, "H–F": 1.51, "Rb–F": 2.73, "Rb–O": 2.95}, "neighbours": {"Rb1": "8 O (4 at 2.95 and 4 at 3.00 Å) [distorted RbO₈ cube]", "Rb2": "6 F (2 at 2.83, 2 at 2.86 and 2 at 2.93 Å) [RbF₆ octahedron, angles 82 to 97°]", "Rb3": "4 F at 2.73 to 3.09 Å and 4 O (2 at 2.97 and 2 at 3.11 Å) [distorted RbF₄O₄ cube; 4 more O at 3.55 to 3.59 Å]", "O1 and O2": "1 H at 1.00 to 1.01 Å, 1 O at 1.45 Å and 2 Rb at 2.95 to 3.11 Å", "H1 and H2": "1 O at 1.00 to 1.01 Å, facing 1 F at 1.51 to 1.54 Å (O–H···F 175 to 176°)", "F1": "2 H at 1.54 Å (bonded to other atoms) and 4 Rb at 2.86 to 3.09 Å", "F2": "2 H at 1.51 Å (bonded to other atoms) and 3 Rb (1 at 2.73, 1 at 2.77 and 1 at 2.83 Å)"}, "lowest_mixture_of_other_formulas": [{"formula": "RbF·H2O", "space_group": "Pnma", "share_of_atoms": 0.833, "formation_energy_eV_per_atom": -1.799, "structure_is_from": "the Materials Project"}, {"formula": "O2", "space_group": "C2/m", "share_of_atoms": 0.167, "formation_energy_eV_per_atom": -0.028, "structure_is_from": "the Materials Project"}], "energy_above_that_mixture_meV_per_atom": 146}, "structure": {"cell": {"a": 12.062, "c": 4.346}, "sites": [["Rb", "2a", 0, 0, 0], ["Rb", "2c", 0, 0.5, 0.2679], ["Rb", "4e", 0.2355, 0.7355, 0.2547], ["O", "8f", 0.0022, 0.2122, 0.3599], ["O", "8f", 0.0083, 0.2179, 0.6937], ["H", "8f", 0.038, 0.7147, 0.7361], ["H", "8f", 0.0682, 0.2585, 0.3007], ["F", "4e", 0.1124, 0.6124, 0.7782], ["F", "4e", 0.3344, 0.8344, 0.7615]], "relaxed_in": "r²SCAN", "before_relaxation": {"source": "a measured one from the Crystallography Open Database", "space_group": "P-42_1m", "cell": {"a": 12.07, "c": 4.39}, "sites": [["Rb", "2a", 0, 0, 0], ["Rb", "2c", 0, 0.5, 0.2596], ["Rb", "4e", 0.236, 0.736, 0.2492], ["O", "8f", 0.0015, 0.212, 0.3507], ["O", "8f", 0.0058, 0.2155, 0.6893], ["H", "8f", 0.032, 0.742, 0.698], ["H", "8f", 0.045, 0.254, 0.294], ["F", "4e", 0.1131, 0.6131, 0.7727], ["F", "4e", 0.3334, 0.8334, 0.7535]]}}, "measured": ["Measured at an unlisted temperature: a = 12.070 Å and c = 4.390 Å (Sarin et al., Kristallografiya 22, 982, 1977; COD 1530701). The relaxed volume is 1.1% smaller. In the measured cell, the relaxed fractional coordinates put every atom but H within 0.05 Å of its measured place, and every H within 0.38 Å. A measured place of H is often rough, above all where it was found with X-rays, which hardly see H and put it too near the atom that it is bonded to."], "notes_on_the_results": {"notes": ["DFT reaches this structure both by itself and after a learned potential has taken the relaxation's first steps. No distortion of lower symmetry was looked for, except any that an order of spins or orbitals brings, so the crystal may be unstable against one.", "The relaxed crystal is itself among the listed phases, one from the Materials Project, and the Materials Project or the COD lists a sample in its space group.", "No moments survive from a start with parallel spins.", "The band gap is indirect, from Γ to Z. The least direct gap lies at Z."]}, "run_times": {"relaxation_and_ground_state": ["The learned potential PET-MAD, first guess at the structure, which DFT may not use (48 atoms): 16 s on 4 vCPUs (AMD EPYC).", "r²SCAN single point (48 atoms, 16 k-points, spin-polarised): 50 s on 4 vCPUs (AMD EPYC).", "r²SCAN single point, 2 runs (48 atoms): 17 s (81 k-points) and 18 s (16 k-points, spin-polarised) on 16 vCPUs (AMD EPYC).", "r²SCAN relaxation, 2 runs (48 atoms): 16 s (16 k-points, 6 steps) and 18 s (12 k-points, 8 steps) on 16 vCPUs (AMD EPYC).", "r²SCAN single point with band energies, 2 runs (48 atoms, 16 k-points): 19 s (bands at 25 k-points) and 20 s (bands at 24 k-points) on 16 vCPUs (AMD EPYC).", "Together these used 33 vCPU-minutes."]}}